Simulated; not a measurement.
{"formula": "CsBaFe2Br8", "space_group": "P1", "property": "refractive index and optical absorption", "method": {"name": "r²SCAN+U+rVV10 by independent particles, moved to HSE06's gap, without excitons, local fields, phonons or spin–orbit coupling", "program": "dft", "known_error": "We have no test on magnets, and in our tests on 54 other crystals with direct gaps over 1.2 eV, it missed the refractive index measured below the gap by 3% on average."}, "notes": ["In a magnet one shift for all transitions is crude, and those within an ion's own shell, which colour many such crystals, are missing.", "The onsets share the error of HSE06's gap. In our tests on 44 magnetic insulators of 3d metals, HSE06 missed the measured gap, mostly an edge of absorption, by 0.7 eV on average, and was usually too wide.", "The remaining notes are on the crystal's structure and ground state.", "In our tests on five chlorides and bromides, the gap in r²SCAN with a U was up to 1.5 eV too narrow.", "r²SCAN+U+rVV10 can choose the wrong magnetic order, or give one to a crystal that really has none.", "With a U, an order of the d orbitals can distort a crystal far more than it really does."], "caution": "Some of these results are doubtful; see the notes after them.", "structure": {"cell": {"a": 6.345, "b": 6.465, "c": 11.736, "alpha": 84.94, "beta": 85.96, "gamma": 64.27}, "sites": [["Cs", "1a", 0, 0, 0], ["Ba", "1a", 0.1083, 0.8616, 0.5348], ["Fe", "1a", 0.4021, 0.3831, 0.2754], ["Fe", "1a", 0.6124, 0.6093, 0.7717], ["Br", "1a", 0.1263, 0.3836, 0.4239], ["Br", "1a", 0.2401, 0.5691, 0.7718], ["Br", "1a", 0.2753, 0.3626, 0.0978], ["Br", "1a", 0.4341, 0.7306, 0.2887], ["Br", "1a", 0.5913, 0.8789, 0.6025], ["Br", "1a", 0.6396, 0.7046, 0.9627], ["Br", "1a", 0.7774, 0.076, 0.3011], ["Br", "1a", 0.9118, 0.237, 0.7154]], "relaxed_in": "r²SCAN+U+rVV10 (U = 2.5 eV on Fe)", "starting_structure": "a calculated one from the Alexandria database"}, "values": {"refractive_index_at_long_wavelengths": 1.85, "electronic_permittivity": 3.42, "refractive_index_at_589_nm": 1.96, "refractive_index_at_589_nm_by_polarisation": {"at 18° from b": 1.91, "at 23° from a": 1.96, "at 15° from c": 2.01}, "birefringence_at_long_wavelengths": 0.061, "birefringence_at_589_nm": 0.096, "abbe_number": null, "onset_of_direct_absorption_at_1_per_μm_eV": 1.49, "onset_above_band_gap_eV": 0.09, "onset_of_direct_absorption_at_10_per_μm_eV": 3.13, "direct_absorption_at_589_nm_per_μm": 0.18, "efficiency_of_an_ideal_solar_cell_0.5_μm_thick_by_direct_absorption_percent": 14.2}, "ground_state": {"method": "r²SCAN+U+rVV10", "program": "dft", "energy_above_hull_meV_per_atom": 66, "magnetic_order": "antiferromagnetic", "kind_of_order_is_decided_in_this_method": false}, "notes_on_the_results": {"notes": ["Every transition is moved up by 0.57 eV, which makes the least direct gap 1.41 eV, as in HSE06. That is also its band gap, to within 0.02 eV.", "The transition across r²SCAN+U+rVV10's least direct gap is forbidden or nearly so: its Kane energy 2|p|²/m is under 0.01 eV. No transition at that point up to 3.0 eV higher has a mean Kane energy of 1 eV.", "Some polarisation reaches 1 per μm at 1.47 eV, and each has done so by 2.30 eV. But they don't all reach it at once until 2.69 eV.", "Up to 8 eV, the mean ε₂, smoothed by 0.1 eV, has 5 peaks, of which the lowest in energy and the most prominent are 0.22 at 1.6 eV, 1.4 at 3.5 eV, 1.3 at 5.1 eV and 2.2 at 6.2 eV.", "Light of 589 nm lies above the direct gap, so the index there is the real part of a complex one, which we haven't tested and which can change fast with the wavelength. The mean index rises by 0.0893 from 656 to 486 nm, for an Abbe number of 10.8, which doesn't count, since the crystal absorbs at or near those wavelengths.", "Sunlight (AM1.5G) offers 32.7 mA/cm² above the band gap of 1.40 eV, of which a film 500 nm thick on a mirror, with no reflection at its front, absorbs 14.2. With only the radiative loss of a perfect absorber with that gap, a film's efficiency would be 14.2%.", "The remaining notes are on the crystal's structure and ground state.", "The crystal's relaxation began in space group C2/m with 12 atoms in the primitive cell, and didn't keep that symmetry.", "The magnetic order is undecided, since the lowest states are too close to rank with confidence."]}, "run_times": {"this_property": ["HSE06 single point with band energies (24 atoms, 8 k-points, bands at 6 k-points, spin-polarised): 3.4 min on 32 vCPUs (Intel Xeon).", "r²SCAN+U+rVV10 single point with independent-particle optics (24 atoms, 64 k-points, 283 bands, k·p interpolation between the k-points, spin-polarised): 10 min on 16 vCPUs (Intel Xeon).", "r²SCAN+U+rVV10 single point with independent-particle optics (24 atoms, 64 k-points, 1 k-point for the optics, 71 empty bands, spin-polarised): 14 min on 16 vCPUs (Intel Xeon).", "Together these used 8.3 vCPU-hours."]}}